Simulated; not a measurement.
{"formula": "Cu4CdZnSn2S8", "space_group": "P-42m", "property": "surface energy and band edges", "of": {"face": "(0 0 1)", "terminations": ["half a plane of Cu, with 2 S at 1.24 Å and ZnSn at 2.66 Å beneath it as cut", "half a plane of Cu, with 2 S at 1.24 Å and CdSn at 2.79 Å beneath it as cut"]}, "method": {"name": "r²SCAN on a slab, with HSE06 for the band edges that are marked so", "program": "dft", "known_error": "In our tests on ten faces, ionisation energies were on average 0.4 eV off in HSE06 and 0.8 in r²SCAN, and up to 1.1 and 1.7 too low (MgO), and seven faces' affinities 0.3 and 0.4 eV off on average, and up to 0.9 and 1.2; the surface energy is untested."}, "notes": ["The cut leaves half of one plane on each side, and a face that ends in a whole plane can have very different values.", "The cut breaks 13.3 Cu–S (2.30 Å) bonds per nm², for the two new faces together.", "The slab's two sides differ, so its energy and stress are their means, and any pair of numbers is in the order of the terminations.", "The slab is bare and stoichiometric. A learned potential (PET-OMat) chose its cut and starting positions, from which r²SCAN relaxed it, with its middle held. A reconstruction may have been missed.", "The values leave out spin–orbit coupling.", "The remaining notes are on the crystal's structure and ground state.", "r²SCAN puts Cu's and Ag's filled d levels too high, so such a compound's gap is typically 0.6 to 1.1 eV too narrow, and can close."], "caution": "Some of these results are doubtful; see the notes after them.", "values": {"mean_surface_energy_J_per_m2": 0.37, "ionisation_energy_eV": [4.92, 4.94], "electron_affinity_eV": [4.61, 4.63], "ionisation_energy_hse06_eV": [5.51, 5.53], "electron_affinity_hse06_eV": [4.37, 4.39], "mean_tensile_surface_stress_averaged_over_directions_N_per_m": -0.1, "outer_atoms_move_out_from_slab_middle_A": [{"Cu": -1.02}, {"Cu": -1.1}]}, "structure": {"cell": {"a": 5.488, "c": 10.894}, "sites": [["Cu", "4m", 0, 0.5, 0.256], ["Cd", "1a", 0, 0, 0], ["Zn", "1b", 0.5, 0.5, 0.5], ["Sn", "1c", 0, 0, 0.5], ["Sn", "1d", 0.5, 0.5, 0], ["S", "4n", 0.2569, 0.2569, 0.142], ["S", "4n", 0.2558, 0.2558, 0.6303]], "relaxed_in": "r²SCAN", "starting_structure": "a calculated one from the Materials Project", "slab": {"atoms": 32, "thickness_A": 21.8, "surface_cell": {"a": 5.49, "b": 5.49, "gamma": 90.0}}}, "ground_state": {"method": "r²SCAN", "program": "dft", "energy_above_hull_meV_per_atom": 10, "magnetic_order": "none"}, "notes_on_the_results": {"notes": ["Relaxing moves Cu atoms by up to 1.1 Å, so the values are of a face that has rearranged, and may no longer end as it was cut."]}, "run_times": {"this_property": ["The learned potential PET-OMat, first guess at the structure, which DFT may not use (16 atoms): 9 s on 4 vCPUs (AMD EPYC).", "The learned potential PET-OMat, screening and relaxations of candidate slabs, 3 runs (at most 128 atoms): from 81 s (1 face) to 8.0 min (13 faces) on 16 vCPUs (AMD EPYC), summing to 11 min.", "r²SCAN single point, 9 runs: from 16 s (16 atoms, 9 k-points, cell with vacuum) to 4.2 min (80 atoms, 12 k-points, cell with vacuum) on 4 vCPUs, summing to 15 min.", "r²SCAN single point, 22 runs: from 19 s (48 atoms, 6 k-points, cell with vacuum) to 12 min (160 atoms, 20 k-points, cell with vacuum) on 16 vCPUs, summing to 66 min.", "r²SCAN relaxation in a fixed cell, 3 runs (cell with vacuum): from 36 s (16 atoms, 25 k-points, 4 steps) to 3.5 min (32 atoms, 25 k-points, 5 steps) on 4 vCPUs (Intel Xeon 6975P-C), summing to 6.4 min.", "r²SCAN relaxation in a fixed cell (48 atoms, 20 k-points, cell with vacuum, 5 steps): 7 s on one H100 GPU.", "r²SCAN relaxation in a fixed cell, 10 runs (cell with vacuum): from 52 s (48 atoms, 9 k-points, 5 steps) to 17 min (160 atoms, 12 k-points, 9 steps) on 16 vCPUs (AMD EPYC), summing to 42 min.", "r²SCAN single point with band energies (32 atoms, 36 k-points, bands at 38 k-points, cell with vacuum): 42 s on 16 vCPUs (AMD EPYC 9R45).", "r²SCAN single point with band energies, 2 runs (16 atoms, bands at 1 k-point): 17 s (75 k-points) and 31 s (64 k-points) on 4 vCPUs.", "HSE06 single point with band energies (16 atoms, 75 k-points, bands at 4 k-points): 55 s on 16 vCPUs (AMD EPYC).", "HSE06 single point, 5 runs (cell with vacuum): from 25 s (16 atoms, 9 k-points) to 12 min (96 atoms, 4 k-points) on 16 vCPUs (AMD EPYC), summing to 28 min.", "Together these used 41 vCPU-hours and 7 s of an H100.", "These runs were for 5 cuts of its faces together."]}}